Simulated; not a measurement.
{"formula": "C18H6Ca3O12", "space_group": "R-3", "property": "orbital make-up of the electronic states", "method": {"name": "r²SCAN+rVV10, with Löwdin's projections of the states", "program": "our DFT code", "known_error": "In our tests on 61 crystals, our DFT code and VASP agreed within 0.05 eV on a centre and 1 point on a share nine times in ten, but another choice of orbitals often changes a share by 10 to 60% of itself, and typically moves a centre by 0.1 eV, or by 0.3 for an early metal's d and 0.7 for a metal's p."}, "notes": ["Our DFT code projects the states on free atoms' orbitals, made orthogonal by Löwdin's method, and our own script averages over energy, so counts and shares are approximate.", "A shell's centre is the mean energy of the middle 80% of its filled states, over all its element's atoms, and its marks are the means around their 10% and 90% points. Its count includes its share of the bonds, so a formally empty shell has one too.", "What a shell has below the lowest energy that is counted, as in the 2s bands of N, O and F, is left out, so its count can be short.", "Energies are from the valence-band top, and states are counted down to −12 eV. A shell may have gaps between its marks, so its centre is a mean and needn't be a level. Weight in a distant band can pull a mark far out, and the centre too.", "The shares of the highest filled and the lowest empty state are means over any states that are degenerate with them. Those within 0.3 eV can differ, since a flatter band nearby can outweigh that state.", "The rest of the states lies in shells that aren't named, such as most elements' outer s, or in no orbital, as between the atoms. Most metals' empty p shells aren't projected on, so their neighbours' counts and shares take in part of that weight.", "The empty d shell of Ca is projected on for the shares, and not for the counts.", "The d shell of Ca is wide enough to take in part of the neighbours' states, so its weight in the filled states can be too high.", "The remaining notes are on the crystal's structure and ground state.", "The gap in r²SCAN+rVV10 is typically 20 to 30% too narrow, by our tests."], "structure": {"cell": {"a": 8.981, "c": 18.837}, "sites": [["Ca", "3a", 0, 0, 0], ["Ca", "6c", 0, 0, 0.1757], ["H", "18f", 0.0162, 0.2832, 0.4117], ["C", "18f", 0.0037, 0.3559, 0.2471], ["C", "18f", 0.009, 0.1591, 0.409], ["C", "18f", 0.0091, 0.1597, 0.5906], ["O", "18f", 0.0005, 0.2182, 0.234], ["O", "18f", 0.0367, 0.8338, 0.0832]], "relaxed_in": "r²SCAN+rVV10", "starting_structure": "a measured one from the Crystallography Open Database"}, "values": {"filled_shells": {"H 1s": {"electrons_per_atom": 0.7, "centre_eV": -5.05, "lower_mark_eV": -9.5, "upper_mark_eV": -2.8}, "C 2p": {"electrons_per_atom": 2.5, "centre_eV": -4.45, "lower_mark_eV": -9.2, "upper_mark_eV": -0.4}, "O 2p": {"electrons_per_atom": 4.8, "centre_eV": -2.64, "lower_mark_eV": -6.4, "upper_mark_eV": -0.3}}, "shares_within_0.3_eV_of_the_valence_band_top_percent": {"O 2p": 63, "C 2p": 35, "Ca 3d": 1, "the rest": 1}, "shares_within_0.3_eV_of_the_conduction_band_bottom_percent": {"C 2p": 79, "O 2p": 16, "Ca 3d": 2, "the rest": 4}, "shares_of_the_highest_filled_state_percent": {"C 2p": 74, "O 2p": 25, "the rest": 1}, "shares_of_the_lowest_empty_state_percent": {"C 2p": 78, "O 2p": 16, "Ca 3d": 2, "the rest": 4}}, "ground_state": {"method": "r²SCAN+rVV10", "program": "our DFT code", "energy_above_hull_meV_per_atom": 171, "magnetic_order": "none"}, "run_times": {"this_property": ["Our DFT code, r²SCAN+rVV10 single point with density of states, 2 runs (39 atoms, 4×4×4 k-mesh, 8×8×8 k-mesh for the density of states): 42 to 56 s each on 16 vCPUs (AMD EPYC).", "Of these, the runs added for the analysis of the shells (methods run: r²SCAN+rVV10) used 15 vCPU-minutes.", "Of these, the runs added for the analysis of the band edges (methods run: r²SCAN+rVV10) used 11 vCPU-minutes.", "A calculation may also rest on runs that weren't added for it."]}}